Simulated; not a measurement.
{"formula": "LaAu3Ga7", "space_group": "R-3c", "property": "electric field gradients and quadrupole couplings", "method": {"name": "r²SCAN", "program": "dft", "known_error": "These runs use's own PAW data, which differ from the ground state's."}, "notes": ["The gradients are for atoms at rest. Vzz is the tensor's principal value of largest size. A coupling is the size of eQVzz/h, for the isotope's tabulated quadrupole moment Q (Stone, IAEA, INDC(NDS)-0833, 2021). A site's number counts its element's sites in the structure's order.", "Spin–orbit coupling is left out, which can move the gradients at and beside Au. In our tests it moved some heavy elements' by next to nothing, and Bi's in Bi₂Se₃ by over half."], "caution": "Some of these results are doubtful; see the notes after them.", "structure": {"cell": {"a": 8.241, "c": 21.061}, "sites": [["La", "6b", 0, 0, 0], ["Au", "18e", 0.3135, 0, 0.25], ["Ga", "6a", 0, 0, 0.25], ["Ga", "36f", 0.0126, 0.2041, 0.1351]], "relaxed_in": "r²SCAN", "starting_structure": "a calculated one from the Alexandria database"}, "values": {"sites": {"La": {"Vzz_1e21_V_per_m2": 1.14, "asymmetry": 0.0, "isotope": "139La", "quadrupole_coupling_size_MHz": 5.69, "highest_NQR_line_MHz": 1.22}, "Au": {"Vzz_1e21_V_per_m2": -8.84, "asymmetry": 0.24, "Vzz_axis": "at 90° to its shortest bond (to Ga)", "isotope": "197Au", "quadrupole_coupling_size_MHz": 117, "highest_NQR_line_MHz": 59.0}, "Ga1": {"Vzz_1e21_V_per_m2": 2.58, "asymmetry": 0.0, "isotope": "69Ga", "quadrupole_coupling_size_MHz": 10.7, "highest_NQR_line_MHz": 5.34}, "Ga2": {"Vzz_1e21_V_per_m2": -6.31, "asymmetry": 0.99, "isotope": "69Ga", "quadrupole_coupling_size_MHz": 26.1, "highest_NQR_line_MHz": 15.0}}}, "ground_state": {"method": "r²SCAN", "program": "dft", "energy_above_hull_meV_per_atom": 11, "magnetic_order": "none"}, "notes_on_the_results": {"notes": ["By Löwdin's projections in the DFT code, Au's d orbitals hold 9.48 electrons, and dxy + dx²−y² − (dxz + dyz)/2 − dz² is 0.00, with z along the axis of Vzz. These counts move charge from anions to cations, so they compare only between sites with like neighbours, and to about 0.03 electron. A positive imbalance makes Vzz more positive, but uneven p orbitals, which aren't counted, often outweigh it.", "The gradient at Au is less sure than the known error says. Those of linear gold(I) were 11 to 38% too small, and those of square-planar gold(III) up to 1.9 mm/s off, most of all where the measured one is near zero.", "At La, Ga1 and Ga2, a coarser mesh of k-points may change the gradient by up to a quarter, or by 0.04 × 10²¹ V/m² where it is small.", "Where the asymmetry is near 1, Vzz's sign and axis say little."]}, "run_times": {"this_property": ["r²SCAN single point with electric field gradients (22 atoms, 448 k-points): 2.4 min on 4 vCPUs (Intel Xeon).", "r²SCAN single point with electric field gradients on a coarser k-mesh as a check (22 atoms, 6×6×6 k-mesh): 44 s on 4 vCPUs (Intel Xeon).", "r²SCAN single point (22 atoms, 6×6×6 k-mesh): 31 s on 16 vCPUs (Intel Xeon).", "Together these used 21 vCPU-minutes."]}}